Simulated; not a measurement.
{"formula": "MgNbO3F", "space_group": "C2/m", "property": "band gap", "method": {"name": "HSE06, without phonons or spin–orbit coupling, but for the values that name the coupling", "program": "dft"}, "notes": ["HSE06's band edges were sought on its k-mesh, at points where the ground state's bands lie at or near their edges, and where its own levels pointed to a narrower gap. So a place that symmetry doesn't fix is usually taken from those bands, and is only rough.", "Coordinates of k are in the reciprocal axes of the conventional cell."], "values": {"band_gap_eV": 6.03, "gap_type": "indirect", "valence_top_at": "near k = (1, 0.33, −0.33)", "conduction_bottom_at": "zone-boundary point k = (1, 0, −0.5)", "least_direct_gap_eV": 6.08, "least_direct_gap_at": "near k = (0.98, 0.42, −0.03)", "band_gap_with_spin_orbit_eV": 6.02}, "structure": {"cell": {"a": 12.917, "b": 3.803, "c": 6.692, "beta": 106.01}, "sites": [["Mg", "4i", 0.0975, 0, 0.1972], ["Nb", "4i", 0.1844, 0, 0.7802], ["O", "4i", 0.063, 0, 0.8691], ["O", "4i", 0.1375, 0, 0.5074], ["O", "4i", 0.2661, 0, 0.1528], ["F", "4i", 0.3601, 0, 0.7989]], "relaxed_in": "r²SCAN", "starting_structure": "a calculated one from the Open Quantum Materials Database"}, "ground_state": {"method": "r²SCAN", "program": "dft", "energy_above_hull_meV_per_atom": 49, "band_gap_eV": 4.89, "magnetic_order": "none"}, "notes_on_the_results": {"notes": ["The gap with spin–orbit coupling is HSE06's, less the 0.01 eV that the coupling takes from the gap in r²SCAN on this structure.", "The remaining notes are on the crystal's structure and ground state.", "The crystal's relaxation began in space group P-1 with 12 atoms in the primitive cell, and ended within 0.03 Å of the higher symmetry of space group C2/m."], "on_the_method": {"known_error": "In our tests on 35 oxides of early transition metals to which it gave over 4 eV, HSE06's gap was always wider than the measured one, mostly an edge of absorption, by 1.0 eV on average."}}, "run_times": {"this_property": ["HSE06 single point with band energies (12 atoms, 45 k-points, bands at 11 k-points): 20 s on 16 vCPUs (AMD EPYC).", "r²SCAN+SOC single point with band energies (12 atoms, 60 k-points, with a search for the band edges over many further k-points): 9 s on 16 vCPUs (AMD EPYC).", "Together these used 7.7 vCPU-minutes.", "Of these, the runs added for a study of the band edges with spin–orbit coupling (methods run: r²SCAN+SOC) used 2.4 vCPU-minutes.", "A calculation may also rest on runs that weren't added for it."]}}